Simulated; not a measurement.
{"formula": "NaFeHfS3", "space_group": "P-1", "property": "magnetic ground state among collinear orders", "method": {"name": "r²SCAN", "program": "dft", "known_error": "On insulators without a U in our tests, it told rightly whether a magnet has a net moment or is an antiferromagnet in 124 of 135, missed measured ordered moments by 0.4 μB on average, and gave an order to 9 of 22 that really have none. Its competing phases and elements may have used any of our builds. Put on one zero, their energies agreed within 0.13 meV per atom in nine of ten, but about one magnetic run in fifty ended in another state."}, "notes": ["The moments are spins alone, and a site's is that within a sphere whose radius is about 0.4 of its atom's shortest bond.", "A label such as Fe1 counts that element's sites, in the structure's order.", "The values with spin–orbit coupling rest on a further run, with no atom moved and the spins started along c. All the others leave it out.", "r²SCAN's large moments can open a gap in a chalcogenide or pnictide of Fe, Co or Ni that is really a metal, as FeSe is, though a real gap may also be over twice as wide.", "r²SCAN puts the magnetic metals Cr, Fe and Co too low in energy beside many of their compounds, so this crystal's energy above the hull may be too high."], "caution": "Some of these results are doubtful; see the notes after them.", "structure": {"cell": {"a": 7.315, "b": 7.813, "c": 9.487, "alpha": 73.84, "beta": 67.85, "gamma": 89.86}, "sites": [["Na", "2i", 0.0048, 0.2893, 0.239], ["Na", "2i", 0.4916, 0.7107, 0.7579], ["Fe", "2i", 0.1853, 0.5939, 0.3999], ["Fe", "2i", 0.345, 0.4175, 0.5913], ["Hf", "2i", 0.0577, 0.8228, 0.1608], ["Hf", "2i", 0.4626, 0.1913, 0.8272], ["S", "2i", 0.1077, 0.2774, 0.5329], ["S", "2i", 0.1889, 0.3954, 0.8597], ["S", "2i", 0.1985, 0.9477, 0.8502], ["S", "2i", 0.3055, 0.0592, 0.1455], ["S", "2i", 0.3081, 0.5998, 0.1349], ["S", "2i", 0.3867, 0.7443, 0.4757]], "relaxed_in": "r²SCAN", "starting_structure": "a guess, made by putting other elements into a known structure and scaling its cell"}, "values": {"magnetic_order": "antiferromagnetic", "kind_of_order_is_decided_in_this_method": true, "net_moment_μB_per_formula_unit": 0.0, "site_moments_μB": {"Fe1": [2.64, -2.64], "Fe2": [2.86, -2.86], "Hf1": [0.08, -0.08], "Hf2": [0.11, -0.11], "S1": [0.03, -0.03], "S6": [0.08, -0.08]}, "with_spin_orbit": {"sizes_of_spin_moments_μB": {"Fe": {"from": 2.64, "to": 2.85}}}, "without_it_on_the_same_k_points": {"sizes_of_spin_moments_μB": {"Fe": {"from": 2.64, "to": 2.86}}}, "list_of_orders": [{"order": "spins opposed in half of the Fe–Fe pairs at 2.59 Å, none at 7.32 Å, half at 7.35 Å and half at 7.85 Å", "energy_meV_per_magnetic_atom": -72}, {"order": "the ground state's order (spins opposed in 1/4 of the Fe–Fe pairs at 2.59 Å, all at 7.32 Å, 3/4 at 7.35 Å and 1/4 at 7.85 Å)", "energy_meV_per_magnetic_atom": -69}, {"order": "spins opposed in all of the Fe–Fe pairs at 2.59 Å, none at 7.32 Å, all at 7.35 Å and all at 7.85 Å", "energy_meV_per_magnetic_atom": -49}, {"order": "spins opposed in all of the Fe–Fe pairs at 2.59 Å, none at 7.32 Å, none at 7.35 Å and none at 7.85 Å", "energy_meV_per_magnetic_atom": -48}, {"order": "parallel spins", "energy_meV_per_magnetic_atom": 0}]}, "ground_state": {"method": "r²SCAN", "program": "dft", "energy_above_hull_meV_per_atom": 41}, "notes_on_the_results": {"notes": ["By their coarse meshes of k-points, the list's energies can be several meV off.", "The crystal's relaxation began in space group P2_1/m with 12 atoms in the primitive cell, and didn't keep that symmetry.", "Spins are parallel out to 2.60 Å, and opposed in all of the Fe1–Fe1 pairs at 2.77 Å and in none of the Fe1–Fe2 pairs at 3.47 Å. The spins form (110) layers 2.2 to 2.6 Å apart, two up and two down.", "This is the lowest state found from 23 collinear starts. The list's distances and energies, per Fe, are from rougher runs with fewer k-points, on one structure from earlier in the search, far from the final one. With the two compared states relaxed and with the full k-points, this state lies 61 meV per Fe below parallel spins. The order that is lowest in the list ends 70 meV per Fe above this one. The list leaves out further states, from +9.4 up.", "The ground state's band edges weren't searched for again with spin–orbit coupling, so its gap with that may be too wide."]}}